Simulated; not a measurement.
{"step": "Ir(cod)(Cp)* → Ir(cyclo[CCHCHCHCH])(cod)* + H*", "abbreviations": {"cod": "1,5-cyclooctadiene, C8H12", "Cp": "cyclopentadienyl, C5H5"}, "face": "Ir(100)", "about": "Part of a network of reactions for the thermal atomic layer deposition of Ir on itself. The slab was cut from the crystal at rev-vdW-DF2's lattice (a = 3.859 Å), and is 7.7 Å thick, with its lowest 60% of atoms held. In rev-vdW-DF2 its surface energy is 22% above that of the lowest face that was tried, (111). In rev-vdW-DF2's tests of this slab with Cl, CO and an adatom, a finer k-mesh than the energies' moved an energy of adsorption by up to 0.009 eV (0.5%), a wider cell (where the site was the same) by 0.02 eV (0.9%), and more held layers by 0.06 eV (3.3%), where the percentages are of those energies' mean size. This face is as it was cut. A real clean Ir(100) takes on a denser, nearly hexagonal top layer, which many adsorbates undo, and which wasn't calculated.", "method": "Plane-wave PAW DFT in our DFT code. rev-vdW-DF2 made the structures and vibrations, from starts that learned potentials proposed, and r²SCAN+rVV10, optB88-vdW and RPBE are single points on those structures. optB88-vdW is close kin to rev-vdW-DF2, so their agreement shows little, and RPBE has no dispersion, so it binds large fragments too weakly. A star marks what is adsorbed. Each fragment is alone in its cell on a clean face, where a film that grows is crowded and rough. Energies are electronic, with no zero-point energy unless they say so. The slab is Ir125, with its lowest 75 atoms held, in a cell of 1.86 nm² by 30 Å, with a dipole correction. Its k-mesh is 2×2 shifted for structures and 3×3 shifted for energies, which are extrapolated from a Gaussian smearing of 0.2 eV. Each energy had a search for lower electronic states. rev-vdW-DF2's also tested for a magnet, and the other methods have spin only where it found one. Wavenumbers are with the slab held still, so by the reduced mass the stretch of a bond to one of its atoms is too low, by up to about half where that atom is much the lighter. Reactants and products are each at their lowest found, and apart, from runs that aren't among those timed here. For a metal complex that any cycle doses, a whole silane, H2, O2, O3 and N2O, that is only among the forms in which it lands from the gas. Free molecules and solids were relaxed in rev-vdW-DF2 too, in cells and meshes of their own, and each method has one cutoff for them and the slab. Atoms count as bonded within 1.22 times the sum of their covalent radii plus 0.1 Å, and hollows of different stacking aren't told apart.", "search": "The learned potential PET-MAD began 18 scans and 40 guesses with the bonds half made, and refined the lowest, which it also tried at 24 other places. Another learned potential climbed from 32 copies of the lowest tops. DFT tried 4 of the lowest paths, and a lower one may exist. Moves between sites and conformers are taken to be faster than the step. One calculator jumped between all these structures, which is the likely cause of any warning on its trajectory's energy.", "known_errors": ["Against 15 barriers of small molecules on Ru, Rh, Ir and NiAl, derived from measurements (three are those of functionals that match molecular beams, one of them RPBE), the mean absolute error was 0.41 eV (46% of the mean size) in rev-vdW-DF2, 0.50 (55%) in r²SCAN+rVV10, 0.35 (39%) in optB88-vdW and 0.16 (18%) in RPBE. On average rev-vdW-DF2 put the 7 from the gas 0.56 eV (77%) too low, the 5 splittings on the surface 0.29 eV (31%) too low and the 3 recombinations 0.28 eV (22%) too high. In rev-vdW-DF2, 29 differences between them of over 0.2 eV (0.87 on average) were 58% off, and 86% had the right sign. So rev-vdW-DF2 missed our pass mark (0.2 eV and 25%, with differences under 50% off and 85% right in sign). RPBE met it. Trends between faces are barely tested. No measured case had a halogen, a precursor or a large ligand, or was on Mo or a silicide.", "In all 26 whole reactions that were checked against tabulated enthalpies (of metal halides, carbonyls and RuO₄), all four methods put the way from the gaseous precursor to the film too far uphill, by a mean 1.6 to 1.9 eV a molecule (47% to 57% of the mean size). Their spread doesn't show this error, and how it's shared among the steps is unknown.", "A random 162 steps were searched again on PET-MAD alone, about three times as hard and from another seed. In rev-vdW-DF2 its top was over 0.1 eV lower (about 14% of a typical barrier) in 24, and that much higher in 11. Only 10 of the lower ones were converged saddles that lead to the products, and those were at most 0.5 eV lower.", "As a test of the program alone, VASP made r²SCAN+rVV10 single points on the same structures for 1099 steps of smaller fragments without spin. Its barriers differed from our DFT code's by a mean 0.004 eV (0.6% of their mean size), and by at most 0.03."], "outcome": "The top is a saddle that was converged on DFT's forces, with a negative curvature along its mode. DFT relaxations from its two sides gave the structures before and after it. Those could stop at 0.05 eV/Å, so either may be a shelf and no true minimum.", "top_above_the_reactants_eV": {"r²SCAN+rVV10": 0.45, "optB88-vdW": 0.27, "RPBE": 0.42}, "top_above_the_free_molecule_eV": {"r²SCAN+rVV10": -1.76, "optB88-vdW": -1.45, "RPBE": 0.35, "signs": "differ, but only by RPBE's"}, "reaction_energy_eV": {"rev-vdW-DF2": -3.67, "r²SCAN+rVV10": -4.01, "optB88-vdW": -3.59, "RPBE": -2.67, "range": "1.34 eV, 38% of their mean size (0.42 eV without RPBE)", "signs": "agree"}, "rates": {"about": "By transition-state theory, at kT/h over the highest in free energy of the top and the two sides, with no tunnelling, diffusion or count of equivalent paths. Where two fragments meet, a constant is per site, and is to be multiplied by both coverages. The adsorbate's atoms vibrate harmonically on a rigid slab, with imaginary modes and those under 50 cm⁻¹ raised to that, which understates the entropy of what is loosely bound.", "°C": [200, 300, 400], "forward": {"rev-vdW-DF2_zero_point_change_to_the_top_eV": -0.09, "rev-vdW-DF2_prefactor_over_the_top_at_300_°C_per_s": "2.3e+12", "log10_rate_constant_per_s": {"rev-vdW-DF2": [9.2, 9.8, 10.2], "r²SCAN+rVV10": [8.6, 9.3, 9.7], "optB88-vdW": [10.5, 10.8, 11.1], "RPBE": [8.9, 9.5, 9.9], "range": [1.9, 1.5, 1.4], "range_without_RPBE": [1.9, 1.5, 1.4]}}, "backward": {"rev-vdW-DF2_zero_point_change_to_the_top_eV": 0.01, "rev-vdW-DF2_prefactor_over_the_top_at_300_°C_per_s": "1.5e+13", "log10_rate_constant_per_s": {"rev-vdW-DF2": [-30.2, -22.7, -17.3], "r²SCAN+rVV10": [-34.4, -26.1, -20.3], "optB88-vdW": [-28.0, -20.8, -15.8], "RPBE": [-19.9, -14.1, -10.0], "range": [14.5, 12.0, 10.3], "range_without_RPBE": [6.4, 5.3, 4.5]}}, "from_the_gas": {"about": "Of an ideal gas that is trapped at every collision, and then either leaves or takes this step, on 15 sites a nm².", "collisions_per_site_and_s_at_10_Pa": [4200.0, 3800.0, 3500.0], "log10_chance_per_collision": {"rev-vdW-DF2": [0.0, 0.0, 0.0], "r²SCAN+rVV10": [0.0, 0.0, 0.0], "optB88-vdW": [0.0, 0.0, 0.0], "RPBE": [-8.2, -7.7, -7.2], "range": [8.2, 7.7, 7.2], "range_without_RPBE": [0.0, 0.0, 0.0]}}}, "in_rev-vdW-DF2": {"apart": {"Ir(cod)(Cp)*": "C to 1 Ir (×5)", "Ir(cyclo[CCHCHCHCH])(cod)*": "Ir to 4 Ir; C to 1 Ir (×5)", "H*": "H to 2 Ir"}, "along_the_path": {"before": {"eV_against_the_top_on_the_structures_mesh": -0.01, "parting_C30–H31_Å": 1.23, "bonded": "C to 1 Ir"}, "top": {"eV_against_the_top_on_the_structures_mesh": 0.0, "parting_C30–H31_Å": 1.36, "bonded": "C to 1 Ir"}, "after": {"eV_against_the_top_on_the_structures_mesh": -1.12, "parting_C30–H31_Å": 2.91, "bonded": "C to 2 Ir; H to 1 Ir"}}, "at_the_top": {"bonds_to_the_slab_Å": {"C30–Ir(s)": [2.08]}, "own_bonds_Å": {"Ir1–C2": 2.15, "Ir1–C4": 2.14, "C2–C4": 1.43, "C4–C6": 1.51, "C6–C9": 1.53, "Ir1–C12": 2.15, "C9–C12": 1.53, "Ir1–C14": 2.14, "C12–C14": 1.43, "C14–C16": 1.51, "C2–C19": 1.52, "C16–C19": 1.54, "Ir1–C22": 2.21, "Ir1–C24": 2.31, "C22–C24": 1.42, "Ir1–C26": 2.31, "C24–C26": 1.43, "Ir1–C28": 2.23, "C26–C28": 1.42, "Ir1–C30": 2.28, "C22–C30": 1.48, "C28–C30": 1.47, "Ir1–H31": 1.93, "C30–H31": 1.36}, "bader_charge_e": 0.36, "bader_charges_e": {"Ir1": 0.56, "C2": -0.09, "C4": -0.08, "C6": 0.06, "C9": 0.05, "C12": -0.09, "C14": -0.09, "C16": 0.04, "C19": 0.04, "C22": -0.11, "C24": -0.06, "C26": -0.06, "C28": -0.1, "C30": -0.18}, "work_function_eV": {"clean": 5.81, "with_it": 4.36}, "d_band_centre_of_the_bonded_atoms_when_clean_eV": -2.03, "largest_move_of_a_slab_atom_Å": 0.08, "wavenumbers_cm-1": "323i 24 30 47 57 71 108 126 168 173 180 205 241 263 292 319 326 389 394 395 484 491 516 552 587 601 676 697 776 780 800 804 812 816 821 833 862 872 880 890 898 903 961 974 980 992 999 1005 1020 1043 1055 1080 1088 1124 1145 1152 1157 1172 1191 1218 1229 1250 1271 1286 1305 1315 1333 1341 1352 1384 1386 1396 1412 1418 1425 1436 1457 2836 2846 2907 2916 2947 2954 2960 2988 2991 3002 3014 3028 3069 3099 3137 3149"}}, "notes": ["Ir(cod)(Cp)* is taken as it lands from the gas, with no full bond from its Ir to the slab. A form with one may be much lower, and may be the one in which it lands on another face.", "Whatever has over nine atoms other than H is in a wider cell than the rest. Each energy is taken against its own cell's clean slab."], "doubts": ["Some of these results are doubtful; see the notes after them."], "notes_on_the_results": {"doubts": ["Ir(cyclo[CCHCHCHCH])(cod)* has a ring that lies on the slab, and holds its Ir by only one carbon, so it's well on the way to splitting."]}, "run_times": ["a search for a fragment's poses with the learned potential PET-MAD (156 atoms): 2,049 s on 16 vCPUs (Intel Xeon).", "a search for a step's saddles with the learned potential PET-MAD (156 atoms): 1,750 s on 16 vCPUs (Intel Xeon).", "rev-vdW-DF2 search for a saddle and its ends in our DFT code, with the learned potential PET-MAD choosing the steps, 2 runs (156 atoms): 3,327 to 4,462 s each on 16 vCPUs (AMD EPYC, Intel Xeon).", "rev-vdW-DF2 relaxation of a slab in our DFT code (125 atoms): 186 s on 16 vCPUs (Intel Xeon).", "a run of our DFT code that needed more memory, 2 runs (125 to 156 atoms): 231 to 472 s each on 16 vCPUs (AMD EPYC, Intel Xeon).", "rev-vdW-DF2 single point on a slab in our DFT code, with a search for lower electronic states, 2 runs (125 to 156 atoms): 553 to 959 s each on 32 vCPUs (AMD EPYC).", "r²SCAN+rVV10 single point on a slab in our DFT code, with a search for lower electronic states, 2 runs (125 to 156 atoms): 713 to 1,051 s each on 16 vCPUs (AMD EPYC, Intel Xeon).", "optB88-vdW single point on a slab in our DFT code, with a search for lower electronic states, 2 runs (125 to 156 atoms): 213 to 314 s each on 16 vCPUs (AMD EPYC).", "RPBE single point on a slab in our DFT code, with a search for lower electronic states, 2 runs (125 to 156 atoms): 152 to 185 s each on 16 vCPUs (AMD EPYC).", "rev-vdW-DF2 single point on a slab in our DFT code, with a search for lower electronic states (125 atoms): 294 s on 16 vCPUs (Intel Xeon).", "searches for saddles and their ends with a learned potential, and not DFT (156 atoms): 30 s on one shared H100.", "rev-vdW-DF2 force constants of an adsorbate by finite differences in our DFT code, 6 runs (156 atoms): 1,644 to 5,538 s each on 16 vCPUs (AMD EPYC, Intel Xeon)."]}